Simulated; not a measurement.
{"formula": "FeAsTe", "space_group": "P2_1/c", "property": "Bader charges", "method": {"name": "r²SCAN, with Bader's analysis of the density", "program": "our DFT code", "known_error": "In our tests on over 100 crystals, our DFT code's and VASP's mean charges of an element differed by 0.01 e in the median, and by about 0.3 e at most, in perchlorates, where our DFT code's match a calculation with all the electrons."}, "notes": ["A Bader charge is not an oxidation state: in a salt it's usually smaller, and in an alloy it also counts how the atoms share the space.", "Our own script averages the atoms' charges, and gives any maximum of the density on a bond between two like atoms of a non-metal or metalloid to those atoms.", "The values leave out spin–orbit coupling."], "caution": "The crystal's structure or ground state is in some doubt; see the notes after the results.", "values": {"mean_charges_e": {"Fe": 0.27, "As": -0.2, "Te": -0.07}, "mean_basin_volumes_Å3": {"Fe": 11.3, "As": 18.6, "Te": 23.8}}, "structure": {"cell": {"a": 6.201, "b": 6.102, "c": 6.226, "beta": 114.13}, "sites": [["Fe", "4e", 0.2146, 0.0094, 0.2078], ["As", "4e", 0.1431, 0.1478, 0.8376], ["Te", "4e", 0.3464, 0.6284, 0.1342]], "relaxed_in": "r²SCAN", "starting_structure": "a calculated one from the Materials Project"}, "ground_state": {"method": "r²SCAN", "program": "our DFT code", "energy_above_hull_meV_per_atom": 0, "magnetic_order": "none"}, "notes_on_the_results": {"notes": ["The remaining notes are on the crystal's structure and ground state.", "Without spin–orbit coupling, a narrow gap in r²SCAN of a compound of Sb, Te, Hg or Tl can be too wide as well as too narrow."]}, "run_times": {"this_property": ["Our DFT code, r²SCAN single point with Bader charges (12 atoms, 180 k-points): 80 s on 4 vCPUs (Intel Xeon)."]}}